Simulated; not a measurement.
{"formula": "ScPS4", "space_group": "P-1", "property": "Seebeck coefficient against doping and temperature", "of": {"carriers": "holes"}, "method": {"name": "Boltzmann equation at a constant relaxation time, on HSE06's bands with spin–orbit coupling, as our own script fitted them to its levels and r²SCAN's", "program": "The DFT code and BoltzTraP2 26.3.1"}, "notes": ["BoltzTraP2 interpolated the bands from 473 k-points that symmetry leaves distinct, and misses further points near the edges by about 1 meV.", "Each mass is that of one parabolic band with as many holes and the same conductivity or Seebeck coefficient.", "The values without an axis are for grains of all orientations side by side. In so low a symmetry the axes are the conductivity's principal ones, which are found anew at each doping and temperature.", "While one sign of carrier conducts, the coefficient depends on how the relaxation time changes with energy, and not on its length. The second set of values has scattering in proportion to the density of states, which in doped crystals missed measurements by more, nearly always falling short, and sometimes had the wrong sign.", "The highest power factor is sought among the dopings of 10¹⁷ to 10²¹ per cm³ that give the coefficient the carriers' own sign, and leave the Fermi level within 0.5 eV of the gap.", "Doping only moves the Fermi level in the static crystal's bands, which is crude at 10²¹ per cm³. Phonon drag and polarons are left out, and whether the crystal can be so doped or so heated isn't calculated.", "The remaining notes are on the crystal's structure and ground state.", "The gap in r²SCAN+rVV10 is typically 20 to 30% too narrow, by our tests."], "caution": "Some of these results are doubtful; see the notes after them.", "values": {"net_doping_per_cm3": [1e+18, 1e+19, 1e+20, 1e+21], "seebeck_coefficient_microvolt_per_K": {"300 K": [597, 400, 210, 76], "600 K": [697, 499, 304, 131], "900 K": [752, 554, 356, 170]}, "seebeck_coefficient_with_scattering_by_density_of_states_microvolt_per_K": {"300 K": [535, 338, 151, 6], "600 K": [626, 428, 233, 65], "900 K": [686, 488, 292, 113]}, "seebeck_coefficient_by_axis_microvolt_per_K": {"best conducting": {"300 K": [604, 406, 217, 84], "600 K": [709, 511, 316, 142], "900 K": [762, 564, 366, 178]}, "second": {"300 K": [589, 391, 200, 65], "600 K": [683, 485, 290, 117], "900 K": [737, 539, 342, 157]}, "third": {"300 K": [596, 399, 209, 66], "600 K": [690, 492, 296, 119], "900 K": [744, 546, 349, 164]}}, "conductivity_over_relaxation_time_1e18_per_ohm_m_s": {"300 K": [0.02, 0.2, 1.9, 14], "600 K": [0.015, 0.14, 1.4, 11], "900 K": [0.011, 0.11, 1.1, 9.2]}, "conductivity_over_relaxation_time_by_axis_1e18_per_ohm_m_s": {"best conducting": {"300 K": [0.028, 0.28, 2.7, 22], "600 K": [0.022, 0.22, 2.2, 18], "900 K": [0.018, 0.18, 1.8, 16]}, "second": {"300 K": [0.021, 0.21, 2.0, 12], "600 K": [0.014, 0.14, 1.3, 9.8], "900 K": [0.01, 0.099, 0.97, 7.9]}, "third": {"300 K": [0.01, 0.1, 0.97, 6.7], "600 K": [0.0072, 0.072, 0.69, 5.2], "900 K": [0.0053, 0.053, 0.51, 4.2]}}, "fermi_level_below_the_valence_band_top_eV": {"300 K": [-0.12, -0.06, 0.01, 0.12], "600 K": [-0.3, -0.18, -0.06, 0.1], "900 K": [-0.51, -0.33, -0.15, 0.05]}, "conductivity_mass_in_electron_masses": {"300 K": [1.4, 1.4, 1.5, 2.1], "600 K": [1.9, 1.9, 2.0, 2.5], "900 K": [2.6, 2.6, 2.6, 3.0]}, "seebeck_mass_in_electron_masses": {"300 K": [2.2, 2.2, 2.3, 2.6], "600 K": [2.4, 2.4, 2.4, 2.5], "900 K": [2.5, 2.5, 2.5, 2.4]}, "highest_power_factor_over_relaxation_time_1e10_W_per_m_K2_s": {"300 K": 9.3, "600 K": 20, "900 K": 27}, "doping_at_that_power_factor_per_cm3": {"300 K": 2e+20, "600 K": 6e+20, "900 K": 9e+20}, "seebeck_coefficient_at_that_power_factor_microvolt_per_K": {"300 K": 147, "600 K": 165, "900 K": 179}, "gap_of_these_bands_eV": 2.73}, "structure": {"cell": {"a": 6.199, "b": 6.452, "c": 6.679, "alpha": 85.72, "beta": 88.61, "gamma": 81.59}, "sites": [["Sc", "2i", 0.2055, 0.1967, 0.0648], ["P", "2i", 0.3095, 0.7653, 0.8086], ["S", "2i", 0.0836, 0.0285, 0.745], ["S", "2i", 0.1162, 0.5366, 0.7827], ["S", "2i", 0.403, 0.7817, 0.0998], ["S", "2i", 0.4229, 0.2612, 0.3677]], "relaxed_in": "r²SCAN+rVV10", "starting_structure": "a calculated one from the Materials Project"}, "ground_state": {"method": "r²SCAN+rVV10", "program": "dft", "energy_above_hull_meV_per_atom": 0, "magnetic_order": "none"}, "notes_on_the_results": {"notes": ["The bands are r²SCAN's, corrected by a fit to HSE06's own levels at 45 k-points. Near the edges the fit misses a point that is left out of it by about 2 meV, on average.", "The bands have a gap of 2.73 eV, against a gap of 2.02 eV in r²SCAN with spin–orbit coupling.", "Within 0.3 eV of their top, the valence bands have maxima at a point near k = (−0.35, 0.08, 0.15) (2 valleys) and at the zone-boundary point k = (0.5, 0, 0) (one valley, 0.12 eV lower). Here k is in the reciprocal axes of the conventional cell. Valleys with a barrier of under 15 meV between them count as one."], "on_the_method": {"known_error": "In our only tests with gaps over 1 eV in r²SCAN, on three oxides and TiCoSb, whose gaps reach 2.2 eV, it fell short of all 14 measured coefficients, typically by a third."}}, "run_times": {"this_property": ["r²SCAN single point, 2 runs (12 atoms): 9 s (150 k-points) and 13 s (36 k-points) on 4 vCPUs (AMD EPYC).", "r²SCAN single point with band energies, 2 runs (12 atoms, 36 k-points): 10 s (bands at 15 k-points) and 14 s (bands at 148 k-points) on 4 vCPUs.", "r²SCAN single point with band energies (12 atoms, 36 k-points, bands at 52 k-points): 27 s on 16 vCPUs (Intel Xeon).", "r²SCAN+SOC single point with band energies, 7 runs (12 atoms, 36 k-points): from 10 s (bands at 14 k-points) to 43 s (bands at 152 k-points) on 16 vCPUs (AMD EPYC), summing to 3.1 min.", "Gaussian-process model of a hybrid's correction to the bands, 3 runs: 2 to 3 s each on 4 vCPUs (Intel Xeon), summing to 7 s.", "HSE06+SOC single point with band energies, 2 runs (12 atoms, 3×3×3 k-mesh, light settings): 2.0 min (bands at 18 k-points) and 3.5 min (bands at 13 k-points) on 16 vCPUs (AMD EPYC).", "BoltzTraP2, band interpolation and Boltzmann transport (12 atoms, 11 bands, 473 irreducible k-points): 6 s on 4 vCPUs (Intel Xeon).", "BoltzTraP2, band interpolation and search for valleys (12 atoms, 11 bands, 473 irreducible k-points): 4 s on 4 vCPUs (Intel Xeon).", "Together these used 2.5 vCPU-hours."]}}